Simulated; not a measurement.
{"formula": "AcCuOsO6", "space_group": "P1", "property": "band gap", "method": {"name": "HSE06, without phonons or spin–orbit coupling", "program": "dft", "known_error": "In our tests on 44 magnetic insulators of 3d metals, HSE06 missed the measured gap, mostly an edge of absorption, by 0.7 eV on average, and was usually too wide."}, "notes": ["Whether the gap is direct is judged in the zone of the magnetic cell, which is twice as large as the crystal's primitive cell and folds its bands.", "Spin–orbit coupling, which is left out, may change this gap.", "An atomic sphere holds only a third to three quarters of a 4d or 5d ion's spin.", "The remaining notes are on the crystal's structure and ground state.", "r²SCAN binds monovalent Cu in oxides too weakly against divalent Cu and the metal, by about 0.1 eV for each Cu atom in our test against measurement. So it makes Cu₂O unstable against CuO and Cu, though the real one is stable.", "The magnetic orders were compared without spin–orbit coupling, which is strong on Os, and can change which is lowest.", "r²SCAN can choose the wrong magnetic order, or give one to a crystal that really has none."], "caution": "Some of these results are doubtful; see the notes after them.", "structure": {"cell": {"a": 5.199, "b": 5.226, "c": 9.236, "alpha": 85.44, "beta": 85.52, "gamma": 87.7}, "sites": [["Cu", "1a", 0, 0, 0], ["Cu", "1a", 0.0014, 0.5027, 0.5019], ["Ac", "1a", 0.4966, 0.4578, 0.845], ["Ac", "1a", 0.498, 0.944, 0.3477], ["Os", "1a", 0.0122, 0.9876, 0.6664], ["Os", "1a", 0.9999, 0.4866, 0.1679], ["O", "1a", 0.1687, 0.6331, 0.3186], ["O", "1a", 0.1906, 0.1199, 0.8195], ["O", "1a", 0.2019, 0.6918, 0.0236], ["O", "1a", 0.2057, 0.1937, 0.5206], ["O", "1a", 0.2501, 0.2368, 0.1528], ["O", "1a", 0.2644, 0.7365, 0.6422], ["O", "1a", 0.7507, 0.3914, 0.3029], ["O", "1a", 0.7737, 0.8796, 0.8043], ["O", "1a", 0.7888, 0.8119, 0.1418], ["O", "1a", 0.801, 0.3139, 0.6494], ["O", "1a", 0.8359, 0.8386, 0.5214], ["O", "1a", 0.8368, 0.335, 0.018]], "relaxed_in": "r²SCAN", "starting_structure": "a calculated one from the Alexandria database"}, "values": {"band_gap_eV": 1.28, "gap_type": "direct", "least_direct_gap_eV": 1.28, "band_gap_with_spin_orbit_eV": null, "sizes_of_the_largest_moments_within_atomic_spheres_μB": {"Cu": 0.71, "Os": 0.39, "O": 0.15}}, "ground_state": {"method": "r²SCAN", "program": "dft", "energy_above_hull_meV_per_atom": 45, "band_gap_eV": 0.28, "band_gap_with_spin_orbit_eV": 0.25, "magnetic_order": "antiferromagnetic"}, "notes_on_the_results": {"notes": ["HSE06 can hold up moments and open a false gap in a compound of a 4d or 5d metal that is really a metal, as many ruthenates and molybdates are.", "HSE06 with spin–orbit coupling isn't set up here for magnets. The change that the coupling makes in r²SCAN would leave a gap of 1.25 eV, but what it does to this partly filled shell there needn't hold in HSE06.", "The remaining notes are on the crystal's structure and ground state.", "The crystal's relaxation began in space group C2 with 9 atoms in the primitive cell, and didn't keep that symmetry.", "The ground state's band edges weren't searched for again with spin–orbit coupling, so its gap with that may be too wide."]}, "run_times": {"this_property": ["HSE06 single point with band energies, 2 runs (36 atoms, 8 k-points, spin-polarised): 2.9 min (bands at 3 k-points) and 3.4 min (bands at 7 k-points) on 32 vCPUs (Intel Xeon)."]}}